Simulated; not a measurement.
{"property": "capture of carriers at a defect's level", "host": "bixbyite In₂O₃", "formula": "In2O3", "space_group": "Ia-3", "defect": "C on a site of O next to a vacancy of O", "symbol": "C_O–v_O", "level": "(+1/0)", "series": ["Capture at the levels of C_O–v_O in bixbyite In₂O₃", "Capture at the (+1/0) level of C_O in bixbyite In₂O₃, alone and with a neighbouring defect", "Capture at the (+1/0) level of v_O in bixbyite In₂O₃, alone and with a neighbouring defect"], "method": "Every value is calculated by DFT, and not measured, in our plane-wave PAW DFT code. Each is under its method's name: the screened hybrid HSE06; DD-r²SCAN, which is r²SCAN with a share of 1/ε∞ = 0.232 of unscreened exact exchange; the middle-range hybrid HISS; or plain r²SCAN, whose gap is too narrow. The cell has 160 sites, on r²SCAN's lattice, with one mean-value k-point and smooth cutoffs centred on 510 eV (HSE06 and HISS) and 540 eV (DD-r²SCAN and r²SCAN). Each charge's start came from a search of many sites, shapes and spins in r²SCAN and HSE06, on an earlier build. HSE06 relaxed those starts. To find two states that a downhill path joins, one charge's structure is then given the other charge and relaxed. Each method relaxed both states at those spins, and followed each along the line through the minima, with closed shells kept unpolarised. Lower electronic states were searched for at both minima's structures, and not at the other points. The points take a looser SCF tolerance than the default, which moved a test's energy by under 0.2 meV. Where the carrier leaves its orbital on the defect, the difference of the two curves is extended as a straight line. Levels have Kumagai and Oba's correction (Phys. Rev. B 89, 195205), and count from that method's own band edges. The ions beyond the cell are added, as a second vibration that a point charge displaces, to the relaxation energies, Huang–Rhys factors, light, barriers and cross-sections. Cross-sections follow Alkauskas, Yan and Van de Walle (Phys. Rev. B 90, 075202), on each method's anharmonic curves. All take HSE06's electron–phonon coupling with the bands within 26 meV of the edge, uncorrected for the cell's charge, and a point charge's Sommerfeld factor at HSE06's harmonic mean mass. That analysis is by our own code. There is no spin–orbit coupling, dispersion term, vibrational entropy or narrowing of the gap by vibrations.", "lab_check": {"result": "This kind missed most of the marks that were set before it was compared with measurements. Only its levels passed. The figures are HSE06's, mostly for Si, Ge and GaN, and no gate oxide or silicon nitride was checked.", "levels": "Passed in HSE06 and DD-r²SCAN, and missed in the other two. 55 of 57 were found, and missed by 0.13 eV on average (10% of the gap), and by up to 0.67. DD-r²SCAN's missed by 0.13, HISS's by 0.18 and r²SCAN's by 0.28. Differences within a host missed by 0.14 eV, which is 90% of their mean size, though those over 0.2 eV had the right sign in 93% of pairs. The only three in oxides (Ga₂O₃ and ZnO) were all about 0.4 eV too shallow (34 to 71% of their depth). HSE06's gaps of GaN and AlN are 8% too narrow, and the other hybrids' 5 to 16% too wide. Oxides' gaps may be further off.", "relaxation_energies": "Missed. 20 were too large by 0.17 eV on average (53% of the measured mean), as an offset and not a factor, and the other hybrids' were larger still. In GaN about 0.07 eV of that comes from how the measured ones are defined. Changes within a host were good to 28%, and those over 0.1 eV had the right sign in 96% of pairs. Ten phonon energies were 37% too low, largely as they leave out the ions beyond the cell.", "light": "Missed. All 16 energies were too low, by 0.45 eV on average (17%; DD-r²SCAN's missed by 12% and HISS's by 11%) and by up to 1.3 in ZnO, though changes over 0.2 eV within a host all had the right sign. Ten widths in GaN were within 11% on average, but their order was unreliable.", "cross_sections": "Missed badly. 30 of 44 got a value. The 16 that release under three times their relaxation energy were off by a median factor of 10, and by up to 10⁵. The other 14 were off by a median factor of about 6,000, and by up to 10¹⁰ or more, nearly all too low, as were all 7 at attractive centres.", "barriers": "Missed. The cross-sections' own had a value for only 11, which missed by 0.02 eV on average, or as much as their size. Of the 16 classical barriers on the curves, 8 were under 0.1 eV, and the rest were 0.12 to 2.3 eV. So a high barrier or a small cross-section here doesn't show that the real capture is slow."}, "known_error": "A random sample, of 69 levels of 25 defects, was repeated in HSE06 in a cell about twice as large, at one k-point. In gaps over 2 eV the levels moved by 0.3% of the gap on average, the relaxation energies by 1.5% of their mean and the barriers by 5% of theirs. In narrower gaps those were 1.3%, 7% and 27%, the last mostly in a few cases. Cross-sections typically moved under twofold, but at worst by over 10⁵ (in Ge). By the later, fuller set of those repeats, about one in nine distances between the minima, and one in seven Huang–Rhys factors, moved by 10% or more. Searching 26 crossings in all coordinates changed their barriers by about 20% of their mean, and lowered 5 by over 0.1 eV. In a small cell, VASP's HSE06 repeated 172 sums of the two relaxation energies to 0.3% of their mean in the wider gaps, and to 0.5% in the narrower. In one more it ended in another electronic state, and was 55% higher. A barrier that rests on an extended curve is rough. Searching 61 defects again, with three times the random moves, found a lower state at 7 of their 183 stable charges (4%).", "definitions": "Q is the mass-weighted distance along the straight line from the higher charge's minimum (x = 0) to the lower's (x = 1). A charge's relaxation energy is its energy at the other's structure above its own minimum. Its phonon energy is from the cell's curvature along Q about that minimum, and its Huang–Rhys factor counts the phonons in its relaxation. A barrier on the curves is the least classical energy at which the two states meet, with the carrier at its band's edge. Tunnelling or a crossing off the line can make a real activation energy far lower, and a repulsive centre's field adds to it. Marcus's is (released − λ)²/4λ, for the mean relaxation energy λ, where the two are within twofold. A capture is inverted if it releases more than the final charge's relaxation energy. Light's energies are vertical ones, between the level and that band's edge. They're given where they lie in the gap and both charges keep the carrier on the defect, and don't show that it glows. A width is at half height, for a Gaussian. It takes one vibration along the line for all those in the cell, and so is narrower than they would give wherever soft and stiff ones both take part. A cross-section is for direct capture by many phonons alone, into one final structure, and is the coefficient over √(3kT/m), with the density-of-states mass. It leaves out capture through excited or hydrogen-like states, other vibrations, Auger capture and light, so a real one can be far larger. The carrier is taken to be in its band, though many oxides trap holes by themselves. A host's atom between the sites, with an empty site beside it, has sometimes just swung aside by about 1 Å, with its bonds whole. A small v is a vacancy.", "notes_with_values_in_HSE06_unless_they_name_another_method": ["In this host HSE06 traps a hole with no defect, about 0.12 eV from its band's edge. So a defect binds one only by as much as its level is deeper than that.", "Some of these results are doubtful; see the notes after them."], "band_gap_eV": {"HSE06": 2.6, "DD-r²SCAN": 3.52, "HISS": 3.55, "r²SCAN": 1.67}, "level_above_valence_band_eV": {"HSE06": 2.1, "DD-r²SCAN": 2.71, "HISS": 2.71, "r²SCAN": 1.49}, "distance_between_the_minima_u½Å": {"HSE06": 2.35, "DD-r²SCAN": 2.49, "HISS": 2.67, "r²SCAN": 2.13}, "longest_move_of_an_atom_Å": {"HSE06": 0.17, "DD-r²SCAN": 0.2, "HISS": 0.22, "r²SCAN": 0.15}, "part_of_each_relaxation_energy_from_ions_beyond_the_cell_eV": 0.22, "states": [{"charge": 1, "net_spin_μB": 1, "structure_in_HSE06": "One C lies 0.40 Å from a 4-fold site of O, with 4 In at 2.11 to 2.45 Å. A 4-fold site of O is empty, 2.43 Å from the C.", "relaxation_energy_eV": {"HSE06": 0.77, "DD-r²SCAN": 0.83, "HISS": 0.92, "r²SCAN": 0.65}, "phonon_energy_meV": {"HSE06": 28, "DD-r²SCAN": 28, "HISS": 28, "r²SCAN": 28}, "Huang_Rhys_factor": {"HSE06": 22.0, "DD-r²SCAN": 25.0, "HISS": 28.0, "r²SCAN": 19.0}}, {"charge": 0, "net_spin_μB": 0, "structure_in_HSE06": "One C lies on a 4-fold site of O, with 4 In at 2.11 to 2.21 Å. A 4-fold site of O is empty, 2.58 Å from the C.", "relaxation_energy_eV": {"HSE06": 0.84, "DD-r²SCAN": 0.93, "HISS": 1.04, "r²SCAN": 0.7}, "phonon_energy_meV": {"HSE06": 33, "DD-r²SCAN": 33, "HISS": 34, "r²SCAN": 31}, "Huang_Rhys_factor": {"HSE06": 22.0, "DD-r²SCAN": 24.0, "HISS": 27.0, "r²SCAN": 19.0}}], "electron_capture": {"reaction": "C_O–v_O(+1) + e⁻ → C_O–v_O(0)", "centre": "attractive", "energy_released_eV": {"HSE06": 0.5, "DD-r²SCAN": 0.81, "HISS": 0.84, "r²SCAN": 0.18}, "barrier_on_the_curves_eV": {"HSE06": 0.03, "DD-r²SCAN": 0.0, "HISS": 0.01, "r²SCAN": 0.09}, "Marcus's_barrier_eV": {"HSE06": 0.03, "DD-r²SCAN": 0.0, "HISS": 0.01, "r²SCAN": 0.09}, "absorbed_light_that_frees_the_carrier_eV": {"HSE06": 1.27, "DD-r²SCAN": 1.65, "HISS": 1.75, "r²SCAN": 0.83}, "doubts_on_the_cross_section": "The coupling along the line is very weak, as it is where symmetry forbids it, so other vibrations, or a band just past the edge, may carry the capture. An attractive centre often captures much faster through its hydrogen-like states.", "direct_multiphonon_cross_section_at_300_K_cm²": {"HSE06": 2.9e-18, "DD-r²SCAN": 1.1e-17, "HISS": 9e-18, "r²SCAN": 1.9e-19}, "its_range_among_the_hybrids_in_decades": 0.6, "in_HSE06": {"coupling_eV_per_u½Å": 0.0005, "coupling_taken_at": "C_O–v_O(0)", "Sommerfeld_factor_at_300_K": 7.3, "coefficient_at_300_K_cm³_per_s": 7.2e-11, "cross_section_cm²": {"150 K": 4.5e-18, "450 K": 2.1e-18}, "its_activation_energy_near_300_K_eV": -0.02}}, "hole_capture": {"reaction": "C_O–v_O(0) + h⁺ → C_O–v_O(+1)", "centre": "neutral", "energy_released_eV": {"HSE06": 2.1, "DD-r²SCAN": 2.71, "HISS": 2.71, "r²SCAN": 1.49}, "barrier_rests_on_an_extended_curve_in": "HSE06, DD-r²SCAN and HISS", "Marcus's_barrier_eV": {"HSE06": 0.52, "DD-r²SCAN": 0.95, "HISS": 0.76, "r²SCAN": 0.24}, "emitted_light_eV": {"HSE06": 1.34, "DD-r²SCAN": 1.87, "HISS": 1.79, "r²SCAN": 0.84}, "its_width_at_0_K_eV": {"HSE06": 0.41, "DD-r²SCAN": 0.42, "HISS": 0.43, "r²SCAN": 0.38}, "direct_multiphonon_cross_section_at_300_K_cm²": {"HSE06": 2.8e-22, "DD-r²SCAN": "under 1e-24", "HISS": "under 1e-24", "r²SCAN": 1.1e-18}, "in_HSE06": {"coupling_eV_per_u½Å": 0.0066, "coupling_taken_at": "C_O–v_O(+1)", "Sommerfeld_factor_at_300_K": 1.0, "coefficient_at_300_K_cm³_per_s": 1.5e-15, "cross_section_cm²": {"150 K": 4.4e-23, "450 K": 2.4e-21}, "its_activation_energy_near_300_K_eV": 0.11}}, "agreement_between_methods": {"the_level_lies": {"in the gap's upper half": "HSE06, DD-r²SCAN, HISS and r²SCAN"}, "the_lower_barrier_on_the_curves_is": {"the electron's": "HSE06, DD-r²SCAN, HISS and r²SCAN"}, "the_electron's_capture_is": {"not inverted": "HSE06, DD-r²SCAN, HISS and r²SCAN"}, "the_hole's_capture_is": {"inverted": "HSE06, DD-r²SCAN, HISS and r²SCAN"}, "range_of_λ_among_the_hybrids_as_percent_of_its_mean": 20}, "atoms_in_HSE06": {"orbital_that_takes_the_carrier": "By Löwdin's projections at x = 0.5 and one k-point, which can make like atoms differ, it has 52% on C1 (mostly p), 8% on In5 (mostly p), 6% on O4 (mostly p) and 5% on In3 (mostly p), and 2% on the half of the atoms that is furthest from the defect.", "bonds_and_near_distances_that_change_most_Å_from_+1_to_0": ["In5–C1 2.449 → 2.206", "In1–In2 3.677 → 3.572", "In5–O5 2.196 → 2.292", "In3–C1 2.243 → 2.160", "In5–O4 2.168 → 2.245", "In5–O7 2.184 → 2.253", "In3–O6 2.230 → 2.297"], "shortest_distances_between_a_vacancy's_neighbours_Å": ["In–In 3.55 → 3.56 (3.36 in the perfect crystal)", "In–In 3.68 → 3.57 (3.37 in the perfect crystal)", "In–In 3.63 → 3.64 (3.37 in the perfect crystal)", "In–In 3.70 → 3.69 (3.36 in the perfect crystal)", "In–In 4.16 → 4.15 (3.84 in the perfect crystal)", "In–In 4.20 → 4.19 (3.86 in the perfect crystal)"], "columns": "atom | place at x = 0, in Å from the defect's middle | move to x = 1, in Å | moments at x = 0 and 1, in μB | Bader charges likewise", "nearest_atoms": ["C1 | -1.19 -0.24 0.00 | -0.16 0.04 0.05 | 0.57 0.00 | -1.21 -1.42", "In1 | -0.41 1.27 -1.24 | -0.04 -0.03 0.04 | 0.02 0.00 | 1.64 1.58", "In2 | -0.01 -1.10 1.53 | -0.07 0.03 -0.04 | 0.03 0.00 | 1.73 1.68", "In3 | -2.53 -1.30 -1.46 | 0.06 -0.02 0.03 | 0.06 0.00 | 1.85 1.78", "In4 | 2.65 1.25 1.58 | -0.02 0.00 0.00 | 0.00 0.00 | 1.91 1.91", "In5 | -2.52 1.22 1.45 | 0.04 -0.07 -0.07 | 0.09 0.00 | 1.89 1.79", "In6 | 2.69 -1.54 -0.86 | -0.02 0.01 0.01 | 0.00 0.00 | 1.91 1.91", "O1 | 3.76 -0.17 0.44 | 0.00 0.00 0.00 | 0.00 0.00 | -1.30 -1.30", "O2 | 1.23 -2.46 0.42 | -0.01 0.00 0.01 | 0.01 0.00 | -1.31 -1.31", "O3 | 1.56 -0.21 2.69 | -0.01 -0.01 -0.02 | 0.00 0.00 | -1.30 -1.30", "O4 | -1.16 2.61 0.49 | 0.03 0.09 -0.03 | 0.06 0.00 | -1.30 -1.32", "O5 | -1.24 0.23 2.93 | 0.01 -0.04 0.10 | 0.05 0.00 | -1.30 -1.33", "O6 | -3.90 0.26 -2.26 | 0.00 0.00 -0.01 | 0.00 0.00 | -1.31 -1.31", "O7 | -3.95 -0.14 2.39 | -0.03 -0.02 0.04 | 0.01 0.00 | -1.31 -1.31"]}, "curves_in_HSE06": {"columns": "x | Q in u½Å | the cell's energy in eV above its own minimum, of C_O–v_O(+1) | of C_O–v_O(0). Brackets mark a point that the curve leaves out, as one charge's electrons are changing their state there or before it, and a dash one that wasn't obtained.", "points": ["-2.34 | -5.50 | 2.583 | –", "-1.69 | -3.97 | 1.388 | –", "-1.09 | -2.55 | 0.591 | (2.143)", "-0.51 | -1.21 | 0.135 | 1.325", "0.00 | 0.00 | 0.000 | 0.620", "0.25 | 0.59 | 0.033 | 0.360", "0.50 | 1.17 | 0.133 | 0.165", "0.75 | 1.76 | 0.303 | 0.043", "1.00 | 2.35 | 0.543 | 0.000", "1.46 | 3.42 | 1.173 | 0.157", "1.88 | 4.42 | (1.999) | 0.625", "2.29 | 5.37 | (3.072) | 1.429", "2.69 | 6.31 | – | 2.636"]}, "host_crystal": {"primitive_cell_Å": ["5.0785 5.0785 5.0785", "5.0785 -5.0785 -5.0785", "-5.0785 5.0785 -5.0785"], "supercell_matrix": [[-1, 1, 0], [-1, -1, -2], [-1, -2, -1]], "nearest_image_Å": 14.4, "means_over_directions_in_r²SCAN": {"optical_permittivity": 4.31, "static_permittivity": 10.5, "mean_longitudinal_optical_phonon_meV": 70}, "masses_of_one_band_and_valley_in_HSE06": {"electron": {"density_of_states": 0.22, "harmonic_mean": 0.22}, "hole": {"density_of_states": 5.0, "harmonic_mean": 4.4}}}, "notes_on_the_results": {"notes_with_values_in_HSE06_unless_they_name_another_method": ["C_O–v_O(+1) is never the lowest charge (a negative U), by at least 0.04 eV: +4 and 0 are equal at 2.16 eV from the valence band's edge.", "When the lowest C_O–v_O(+1) was given an electron, it relaxed to a state 0.33 eV above the lowest C_O–v_O(0)."]}, "run_times": ["HSE06 relaxation and search for lower electronic states in our DFT code, 4 runs (159 atoms): 21 to 48 s each on one H100.", "HSE06 in our DFT code: both charges' relaxations, the points of both curves, and the searches for lower electronic states (159 atoms): 226 s on one H100.", "HSE06 relaxation of the perfect supercell, and band edges in the primitive cell, in our DFT code (160 atoms): 18 s on one H200.", "HSE06 electron–phonon couplings with the band edges in our DFT code (159 atoms): 253 s on one H100.", "DD-r²SCAN in our DFT code: both charges' relaxations, the points of both curves, and the searches for lower electronic states (159 atoms): 302 s on one H100.", "DD-r²SCAN relaxation of the perfect supercell, and band edges in the primitive cell, in our DFT code (160 atoms): 17 s on one H100.", "HISS in our DFT code: both charges' relaxations, the points of both curves, and the searches for lower electronic states (159 atoms): 277 s on one H100.", "HISS relaxation of the perfect supercell, and band edges in the primitive cell, in our DFT code (160 atoms): 38 s on one H200.", "r²SCAN in our DFT code: both charges' relaxations, the points of both curves, and the searches for lower electronic states (159 atoms): 1,063 s on 32 vCPUs (AMD EPYC 9755).", "r²SCAN relaxation of the perfect supercell, and band edges in the primitive cell, in our DFT code (160 atoms): 28 s on 32 vCPUs (AMD EPYC)."]}